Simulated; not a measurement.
{"formula": "Ag4Bi2O5", "space_group": "Pnna", "property": "elastic stiffness", "method": {"name": "r²SCAN, from the stresses under strains of about 1% with the atoms relaxed, at 0 K", "program": "dft", "known_error": "In our tests of r²SCAN on semiconductors and insulators without moments, the bulk modulus was typically 6% from the measured one (167 crystals), and the shear modulus 4%, mostly too high (57)."}, "notes": ["The constants are the independent ones, in Voigt's notation, with x along a and y in the plane of a and b.", "The first three moduli are a polycrystal's, as Hill's means of Reuss's and Voigt's bounds, and they give the sound speeds and the Debye temperature. The hydrostatic bulk modulus is a single crystal's, in the limit of zero pressure. The minimum conductivity is Cahill's estimate of what vibrations alone would carry in the same solid fully disordered, at high temperature, and isn't the crystal's.", "An elastically stable crystal can still have unstable vibrations.", "The values leave out spin–orbit coupling.", "The remaining notes are on the crystal's structure and ground state.", "r²SCAN puts Cu's and Ag's filled d levels too high, so such a compound's gap is typically 0.8 to 1.5 eV too narrow, and can close."], "values": {"bulk_modulus_GPa": 41.6, "shear_modulus_GPa": 18.3, "young_modulus_GPa": 47.8, "poisson_ratio": 0.31, "elastically_stable": true, "elastic_constants_GPa": {"C11": 106, "C12": 30.9, "C13": 32.1, "C22": 50.4, "C23": 26.4, "C33": 59.4, "C44": 19.1, "C55": 11.6, "C66": 24.0}, "density_g_per_cm3": 8.48, "hydrostatic_bulk_modulus_GPa": 39.4, "bulk_modulus_bounds_GPa": [39.4, 43.9], "shear_modulus_bounds_GPa": [17.2, 19.4], "universal_anisotropy_index": 0.77, "bulk_over_shear_modulus": 2.28, "young_moduli_along_x_y_z_GPa": [81.9, 35.6, 42.7], "linear_compressibilities_along_x_y_z_per_TPa": [2.69, 13.2, 9.51], "longitudinal_sound_speed_km_per_s": 2.79, "transverse_sound_speed_km_per_s": 1.47, "mean_sound_speed_km_per_s": 1.64, "debye_temperature_K": 192, "minimum_lattice_thermal_conductivity_W_per_m_K": 0.49}, "structure": {"cell": {"a": 14.286, "b": 5.836, "c": 8.73}, "sites": [["Ag", "4c", 0.25, 0, 0.0632], ["Ag", "4d", 0.748, 0.25, 0.25], ["Ag", "8e", 0.0795, 0.511, 0.6427], ["Bi", "8e", 0.1114, 0.5039, 0.0845], ["O", "4c", 0.25, 0, 0.563], ["O", "8e", 0.0444, 0.0536, 0.6271], ["O", "8e", 0.115, 0.6359, 0.4185]], "relaxed_in": "r²SCAN", "starting_structure": "a measured one from the Crystallography Open Database"}, "ground_state": {"method": "r²SCAN", "program": "dft", "energy_above_hull_meV_per_atom": 6, "magnetic_order": "none"}, "run_times": {"this_property": ["r²SCAN relaxation in a fixed cell for the elastic constants, 7 runs (44 atoms, 30 k-points): from 33 s (3 steps) to 1.7 min (7 steps) on 16 vCPUs (AMD EPYC), summing to 9.3 min."]}}